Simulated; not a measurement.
{"formula": "PdAuF6", "space_group": "P-1", "property": "Mössbauer parameters", "of": {"nucleus": "197Au"}, "method": {"name": "r²SCAN", "program": "dft", "known_error": "Those of linear gold(I) were 11 to 38% too small, and those of square-planar gold(III) up to 1.9 mm/s off, most of all where the measured one is near zero. These runs use the DFT code's usual PAW data, as the ground state did."}, "notes": ["The hyperfine field rests on the calculated magnetic order, leaves out its orbital and dipolar parts, which can be as large, and isn't given as a value. It has hardly been tested at this nucleus, and may be several times off.", "Spin–orbit coupling is left out, which can move the gradients at and beside Au. In our tests it moved some heavy elements' by next to nothing, and Bi's in Bi₂Se₃ by over half.", "The gradients are those of the magnetic state, whose order, uneven filling of the orbitals or slight distortion can give a site a gradient or an asymmetry that the structure's symmetry forbids.", "The line was fitted to shifts from −1.47 to +2.45 mm/s, so one outside that range may be further off.", "The remaining notes are on the crystal's structure and ground state.", "With spin–orbit coupling a gap in r²SCAN is usually too narrow, so it needn't be nearer the real one than the gap without.", "r²SCAN can choose the wrong magnetic order, or give one to a crystal that really has none."], "caution": "The crystal's structure or ground state is in some doubt; see the notes after the results.", "values": {"sites": {"Au": {"isomer_shift_mm_per_s": null, "quadrupole_splitting_mm_per_s": -3.22, "Vzz_1e21_V_per_m2": -30.2, "asymmetry": 0.18, "Vzz_axis": "at 87° to its shortest bond (to F)", "contact_hyperfine_field_T": null}}}, "structure": {"cell": {"a": 5.225, "b": 4.92, "c": 5.384, "alpha": 70.69, "beta": 69.62, "gamma": 59.08}, "sites": [["Pd", "1a", 0, 0, 0], ["Au", "1h", 0.5, 0.5, 0.5], ["F", "2i", 0.072, 0.7392, 0.7569], ["F", "2i", 0.2457, 0.61, 0.2237], ["F", "2i", 0.3549, 0.0493, 0.7775]], "relaxed_in": "r²SCAN", "starting_structure": "a calculated one from the Alexandria database"}, "ground_state": {"method": "r²SCAN", "program": "dft", "energy_above_hull_meV_per_atom": 53, "magnetic_order": "antiferromagnetic"}, "notes_on_the_results": {"notes": ["The parameters are for atoms at rest. Velocities are for the γ ray of 77.3 keV. The splitting has the sign of eQVzz, for the ground level's tabulated quadrupole moment Q of +547 mb (Stone, IAEA, INDC(NDS)-0833, 2021).", "At Au the isomer shift comes out as −6.04 mm/s.", "At Au the calculation gives a contact hyperfine field of size 131.9 T.", "By Löwdin's projections in the DFT code, Au's d orbitals hold 9.14 electrons, and dxy + dx²−y² − (dxz + dyz)/2 − dz² is −0.60, with z along the axis of Vzz. These counts move charge from anions to cations, so they compare only between sites with like neighbours, and to about 0.03 electron. A positive imbalance makes Vzz more positive, but uneven p orbitals, which aren't counted, often outweigh it.", "The isomer shift is against a source in Pt, from the density at the nucleus by a straight line that is fitted to the measured shifts of 12 sites. It misses those by nearly a fifth of their range, so the shift isn't given as a value.", "The remaining notes are on the crystal's structure and ground state.", "Started from a learned potential's guess instead, DFT relaxes the crystal into another form, with space group P-1 and 13.82 Å³ per atom, which is 9 meV per atom lower, and which the energy above the hull doesn't count.", "Without a U, the gap in r²SCAN of a compound with moments on an open d shell can be several times too narrow."]}, "run_times": {"this_property": ["r²SCAN single point with electric field gradients (16 atoms, 192 k-points, spin-polarised): 39 s on 16 vCPUs (Intel Xeon).", "r²SCAN single point (16 atoms, 192 k-points, spin-polarised): 45 s on 16 vCPUs (AMD EPYC).", "Together these used 22 vCPU-minutes."]}}